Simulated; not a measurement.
{"formula": "C2H3K2O5P", "space_group": "P2_1/c", "property": "Bader charges", "method": {"name": "r²SCAN+rVV10, with Bader's analysis of the density", "program": "our DFT code", "known_error": "In our tests on over 100 crystals, our DFT code's and VASP's mean charges of an element differed by 0.01 e in the median, and by about 0.3 e at most, in perchlorates, where our DFT code's match a calculation with all the electrons."}, "notes": ["Sites are numbered by element in the order of the structure's list, and are given only where an element's atoms differ by 0.05 e or more.", "A Bader charge is not an oxidation state: in a salt it's usually smaller, and in an alloy it also counts how the atoms share the space.", "Our own script averages the atoms' charges, and gives any maximum of the density on a bond between two like atoms of a non-metal or metalloid to those atoms.", "The remaining notes are on the crystal's structure and ground state.", "The gap in r²SCAN+rVV10 is typically 20 to 30% too narrow, by our tests."], "values": {"mean_charges_e": {"K": 0.88, "H": 0.26, "C": 0.52, "P": 3.65, "O": -1.45}, "charges_of_unlike_sites_e": {"H1": 0.65, "H2": 0.08, "H3": 0.06, "C1": 1.71, "C2": -0.68, "O1": -1.3, "O2": -1.49, "O3": -1.31, "O4": -1.57, "O5": -1.57}, "mean_basin_volumes_Å3": {"K": 19.1, "H": 4.2, "C": 7.9, "P": 3.5, "O": 17.1}}, "structure": {"cell": {"a": 9.189, "b": 10.071, "c": 6.793, "beta": 96.65}, "sites": [["K", "4e", 0.0569, 0.2283, 0.0384], ["K", "4e", 0.4382, 0.202, 0.0331], ["H", "4e", 0.045, 0.5255, 0.7628], ["H", "4e", 0.2978, 0.6902, 0.1051], ["H", "4e", 0.4142, 0.5461, 0.1501], ["C", "4e", 0.1919, 0.5158, 0.2027], ["C", "4e", 0.3052, 0.5821, 0.0925], ["P", "4e", 0.2824, 0.5372, 0.8299], ["O", "4e", 0.069, 0.575, 0.2017], ["O", "4e", 0.1258, 0.5946, 0.7454], ["O", "4e", 0.2194, 0.0952, 0.7814], ["O", "4e", 0.2785, 0.1124, 0.3147], ["O", "4e", 0.3988, 0.609, 0.733]], "relaxed_in": "r²SCAN+rVV10", "starting_structure": "a measured one from the Crystallography Open Database"}, "ground_state": {"method": "r²SCAN+rVV10", "program": "our DFT code", "energy_above_hull_meV_per_atom": 105, "magnetic_order": "none"}, "run_times": {"this_property": ["Our DFT code, r²SCAN+rVV10 single point with Bader charges (52 atoms, 72 k-points): 44 s on 16 vCPUs (AMD EPYC)."]}}